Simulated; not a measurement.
{"material": "amorphous Zr₅₀Mo₃₈N₁₂", "nominal_atomic_percent": {"Mo": 38.0, "N": 12.0, "Zr": 50.0}, "how_its_cells_were_made": "The learned potential PET-MAD-S 1.6 cooled 6 melts of about 100 atoms (starting temperature 3500 to 3900 K) at 77 to 86 K/ps, with its pressure corrected to DFT's, to 45% of their starting temperature, and then to 300 K in a few ps. VASP, in r²SCAN at one k-point, without spin, then relaxed each glass's atoms and volume at 0 K. Springs keep nitrogen atoms from pairing while a cell is hot, so a real melt might lose that nitrogen as gas. So fast a quench leaves more disorder than a real glass has, and the composition may really crystallise or unmix.", "cell": "Number 6 of 6. One cell's values scatter about the glass's.", "atoms_in_the_cell": {"Mo": 38, "N": 12, "Zr": 50}, "structure": {"method": "A learned potential's quench, relaxed in r²SCAN by VASP.", "cubic_cell_side_angstrom": 12.214, "positions_angstrom": {"Mo": [[10.51, 2.74, 6.79], [10.14, 0.02, 0.28], [0.48, 9.26, 4.17], [6.78, 1.29, 8.3], [3.82, 6.67, 6.66], [9.37, 7.25, 10.75], [6.5, 5.91, 6.28], [2.8, 3.04, 8.61], [7.25, 3.42, 5.73], [9.66, 2.66, 9.21], [10.25, 2.21, 1.48], [4.63, 10.05, 3.18], [3.5, 2.4, 0.96], [3.37, 10.2, 10.5], [2.8, 4.28, 6.31], [11.35, 1.61, 10.84], [5.99, 1.92, 0.63], [2.92, 5.56, 9.01], [4.17, 1.12, 8.54], [5.12, 3.87, 7.41], [1.92, 3.79, 11.56], [10.9, 6.45, 3.93], [1.53, 8.23, 9.73], [1.9, 8.58, 0.14], [4.63, 7.14, 2.18], [11.73, 1.85, 4.59], [1.42, 8.59, 6.72], [5.91, 8.45, 7.01], [7.63, 3.87, 8.18], [0.13, 7.31, 2.09], [2.44, 8.8, 2.66], [5.12, 7.81, 4.57], [3.76, 8.45, 8.53], [11.73, 7.88, 11.7], [1.04, 5.95, 10.89], [0.97, 6.45, 7.68], [7.96, 8.05, 5.37], [8.4, 3.81, 1.32]], "N": [[9.74, 10.68, 1.72], [10.25, 11.19, 7.96], [3.5, 12.01, 7.02], [9.37, 9.66, 5.44], [8.02, 0.2, 3.71], [6.94, 11.49, 9.4], [8.88, 9.31, 9.67], [7.06, 9.5, 0.27], [3.05, 0.94, 4.56], [1.73, 3.44, 1.57], [6.88, 12.06, 6.64], [5.81, 5.42, 11.27]], "Zr": [[6.94, 8.62, 2.49], [4.37, 0.53, 2.84], [5.39, 0.06, 10.87], [8.53, 1.01, 5.86], [6.68, 9.37, 10.04], [7.49, 11.52, 1.6], [2.36, 2.82, 3.67], [4.72, 4.7, 4.31], [1.84, 1.31, 6.39], [2.68, 11.44, 0.8], [1.99, 10.92, 8.27], [8.34, 7.36, 8.27], [11.2, 10.88, 5.92], [9.35, 5.4, 6.15], [0.29, 3.59, 8.82], [11.63, 0.55, 8.32], [0.62, 1.5, 1.2], [5.57, 4.6, 1.1], [1.34, 11.99, 3.75], [3.32, 10.18, 5.57], [8.23, 1.83, 11.47], [9.63, 3.52, 3.96], [7.46, 5.79, 3.5], [10.95, 4.18, 11.71], [9.05, 11.68, 9.8], [1.92, 6.64, 4.48], [10.09, 0.01, 3.28], [11.01, 9.29, 8.95], [12.11, 4.34, 2.38], [3.95, 6.79, 11.39], [11.96, 10.19, 1.56], [4.89, 9.49, 0.48], [6.94, 7.17, 12.19], [6.94, 2.08, 3.3], [4.89, 3.42, 10.56], [10.65, 5.72, 9.05], [6.75, 10.91, 4.71], [9.79, 9.08, 3.36], [2.54, 5.52, 1.61], [4.92, 1.28, 5.76], [0.28, 10.99, 11.02], [2.16, 1.15, 10.51], [9.22, 9.49, 12.1], [5.76, 6.21, 9.13], [8.39, 10.24, 7.3], [7.91, 4.7, 10.87], [0.09, 4.4, 5.64], [9.63, 6.43, 1.3], [5.33, 11.04, 7.84], [10.87, 7.88, 6.24]]}}, "density": {"method": "The volume that VASP's r²SCAN gave after the learned potential's quench.", "known_error": "Against 31 measured amorphous metals it was 3% high on average, and its root-mean-square error in a change was 9%.", "g_per_cm3": 7.63}, "resistivity": {"method": "Calculated by the Kubo–Greenwood formula, in r²SCAN without spin, by our plane-wave PAW DFT code, at 500 eV on a shifted 3×3×3 mesh. The formula's delta function is broadened to a half-width of 0.1 eV at 1/e of its height. The conductivity is averaged over the axes. The structure is VASP's relaxed one, with no thermal motion, so the temperature enters only by the Fermi function. Spin–orbit coupling, localisation beyond the cell, and a real sample's impurities, voids and surfaces are left out.", "known_error": "It narrowly missed our bar on 93 measured amorphous metals with under 40% of Mn, Fe and Co. It was about 10% low on average, and the root-mean-square error of the logarithm was 26% (32% among films), against 53% for one constant. By a split made afterwards, the 71 that are based on transition metals give 21% against 28%, with 83% of clearly different pairs in the right order, where our bar is 85%. All ten that measure over 300 µΩ cm came out at 0.4 to 0.7 of that. Only one of the 93 held nitrogen, and none was a boride or phosphide of an early transition metal.", "at_300_k_microohm_cm": 152.0, "at_other_broadenings_microohm_cm": {"0.05 eV": 163.0, "0.2 eV": 147.0, "0.4 eV": 145.0}, "notes_on_the_results": {"cautions": ["Among the checked alloys that were calculated at 100 to 200 µΩ cm, one constant did as well as this method (22%), so a small difference from another such alloy may not be real."]}}, "density_of_states": {"method": "Our sums over the same levels, in r²SCAN without spin, by our plane-wave PAW DFT code, each broadened by exp(−x²/s²) with s = 0.15 eV, and counting both spins.", "known_error": "It wasn't checked against measurements. A measured Sommerfeld coefficient is larger than the bare one, by the electrons' coupling to vibrations and spins.", "at_the_fermi_level_per_ev_and_atom": 0.81}, "run_times": ["r²SCAN ground state and Kubo–Greenwood sums in our DFT code (100 atoms): 311 s on 16 vCPUs (AMD EPYC)."]}